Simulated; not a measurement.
{"subject": "InAs with Y on 3.12% of the In sites (5.6×10²⁰ cm⁻³)", "series": ["Dopants on 3.12% of the In sites of InAs (5.6×10²⁰ cm⁻³)", "Y on In in InAs"], "host": {"name": "InAs", "space_group": "F-43m", "conventional_vectors_ang": {"a": [6.082, 0.0, 0.0], "b": [0.0, 6.082, 0.0], "c": [0.0, 0.0, 6.082]}, "about": "Its lattice was relaxed beforehand in our DFT code, with r²SCAN+rVV10.", "conduction_edge_at": "Γ", "valence_edge_at": "Γ"}, "cell": {"about": "One neutral dopant in a periodic cell with the undoped lattice, so the dopants form an ordered array, all of them substitutional, with no pairs, clusters or compensating defects. It doesn't show whether so much can be dissolved, or how much of it would be active in a real sample. In particular, one neutral dopant can't form a negative DX centre by taking another's electron.", "formula": "In31As32Y", "nearest_dopants_apart_ang": 12.2, "vectors_ang": [[12.165, 0.0, 0.0], [0.0, 12.165, 0.0], [0.0, 0.0, 12.165]]}, "structure": {"method": "r²SCAN in VASP 6.6.1 (our patched build), on a k-mesh of 3×3×3, through Γ, with our own optimiser. PBEsol first relaxed 6 starts with no symmetry in a cell of 64 atoms: the dopant on its site, with its neighbours moved out or in, with a bond broken in either of two ways, and shaken. r²SCAN then relaxed the lowest few there, each with the symmetry that it nearly had, and the best once more with no symmetry and a bond stretched. A form with less symmetry is taken only if it's lower by about 0.03 eV. In r²SCAN, a dopant whose valence differs from the replaced atom's began with a moment, and unless one is given lost it, or was lower without it. A hybrid's own relaxation, which wasn't run, might trap a carrier that this leaves free.", "site": "In site, beside 4 As", "point_group": "-43m", "keeps_the_site's_symmetry": true, "dopant's_move_ang": 0.0, "bonds_ang": ["As 2.747", "As 2.747", "As 2.747", "As 2.747"], "the_replaced_atom's_bonds_ang": ["As 2.634", "As 2.634", "As 2.634", "As 2.634"], "atoms_near_the_dopant_ang": ["Y 0.000 0.000 0.000", "As 1.586 1.586 1.586", "As 1.586 -1.586 -1.586", "As -1.586 1.586 -1.586", "As -1.586 -1.586 1.586"]}, "lattice_strain": {"method": "r²SCAN in VASP 6.6.1 (our patched build): the doped cell's stress, less the undoped cell's and corrected for the plane waves' cutoff and the forces left on its atoms, over the host's stiffness. This is the strain that would free the cell, to first order, averaged over the dopant's orientations. It includes the free carriers' own effect. The bands below are at the undoped lattice, and the gap's further change is the undoped host's under this strain, in r²SCAN.", "known_error": "Against measured lattices, for 17 dopants in Si, Ge, diamond, GaAs, GaSb and two oxides, the median error in the strain over the dopants' density was 0.25 Å³, or 9%, with every sign right, which passed our check. In those oxides, Nb's in SrTiO₃ was 1% too large, and Sn's in In₂O₃ 37% too small. It has no layered host.", "mean_linear_strain_percent": 0.202, "linear_strain_over_the_dopants'_density_ang3": 3.63, "gap's_further_change_eV": -0.033}, "bands": {"method": "Each method is a self-consistent run in VASP 6.6.1 (our patched build) on the structure above, with a Gaussian smearing of 0.08 eV and no spin–orbit coupling. Our own script unfolds its orbitals by projecting them on the host's Bloch states. A doped cell's band edge is where most of the weight of the host's edge state has gone, so the dopant's own states may lie in the gap beyond it. Where the dopant splits degenerate states, an edge or valley is the mean of those that fold onto one k-point of the cell. Changes are from the same cell with no dopant, and an edge's own shift is against the mean potential at the cores of the host's atoms beyond the dopant's neighbours. A share on an atom is that of the weight within all the atoms' spheres. Carriers count as free where over half of their orbital (or 35%, if that gives a whole number of them) lies on the host's few states nearest the edge, or nearly all on its nearest dozen, and the edge itself holds some. Two filled orbitals that share one such state evenly count as one. The plane waves reach 330 eV, with the PAW files As_GW, In_d_GW and Y_sv. The array folds host states near the conduction edge onto each other, and the dopant's self-consistent potential mixes them. The scattering potential is the root-mean-square matrix element between those that first become nearly level, about 1.27 eV from the edge and 0.90 Å⁻¹ apart, times the cell's volume. Where a second band is nearly level at the same wavevector, the mean includes the element with it too, which may be zero by symmetry. In the Born approximation the rate of scattering between them goes as its square. It isn't a mobility, and says nothing of scattering between other states. It's left out where the dopant mixes them strongly with further levels. Levels are from the doped cell's valence edge, and their ranges are over the k-points that were run. The dopant's own are the states with over a quarter of their weight on it, within the energies that were looked at.", "known_error": "For 11 isovalent dopants in tetrahedral hosts and In₂O₃, HSE06's change of gap, with the lattice free, always had the measured sign, and a median error of 0.02 eV, or 18% (15 to 34% in the meta-GGAs). It missed our check on the differences between one host's dopants. In our tests on F in ZnO and Al in Si, a cutoff of 620 eV with finer grids moved the meta-GGAs' change of gap, Fermi level and mass by at most 1%. For Al in 54 atoms of Si, a finer k-mesh moved HSE06's by 3%, 1% and under 1%. The array's shape matters. For 147 dopants in two shapes of cell, scaled to one concentration, r²SCAN's change of gap differed by a median of 0.012 eV (28% of it), and for one in ten by over 0.04 eV, or more than its own size. ", "HSE06, a screened hybrid": {"k_mesh": "2×2×2, shifted off Γ", "spin": "It was run without spin.", "outcome": "It gives no free carriers.", "undoped_gap_eV": 0.381, "gap_change_eV": 0.153, "conduction_edge": {"shift_eV": 0.086, "weight_kept_percent": 94, "on_the_dopant_percent": 0.4}, "valence_edge": {"shift_eV": -0.067, "weight_kept_percent": 97, "on_the_dopant_percent": 2.2}, "gap_between_the_cell's_filled_and_empty_bands_at_the_k_points_run_eV": 0.534, "conduction_band_at_the_level_that_one_electron_for_each_dopant_would_reach": {"slope_over_the_undoped_band's": 0.96, "at_each_pair_of_k_points": [0.94, 0.95, 0.94, 0.98], "with_only_the_seven_nearest_put_down_to_the_array": 0.95, "with_the_array's_own_slowing": 0.93, "weight_kept_percent": 90, "on_the_dopant_percent": 1.5, "mostly_in_its_shell": "d", "on_the_replaced_atom_when_undoped_percent": 1.9}, "scattering_potential_for_electrons_eV_ang3": 110.0, "dopant's_own_levels": [{"shell": "d", "lies": "in the conduction band", "filled_percent": 0, "on_the_dopant_percent": 28}], "energies_looked_at_eV": [-1.1, 3.4]}, "r²SCAN, a meta-GGA": {"k_mesh": "6×6×6, shifted off Γ", "spin": "It was run without spin.", "outcome": "It gives no free carriers.", "gap_change_eV": 0.153, "conduction_edge": {"shift_eV": 0.088, "weight_kept_percent": 93, "on_the_dopant_percent": 0.5}, "valence_edge": {"shift_eV": -0.065, "weight_kept_percent": 97, "on_the_dopant_percent": 2.4}, "gap_between_the_cell's_filled_and_empty_bands_at_the_k_points_run_eV": 0.282, "conduction_band_at_the_level_that_one_electron_for_each_dopant_would_reach": {"slope_over_the_undoped_band's": 0.95, "at_each_pair_of_k_points": [0.94, 0.94, 0.93, 0.98], "with_only_the_seven_nearest_put_down_to_the_array": 0.94, "with_the_array's_own_slowing": 0.92, "weight_kept_percent": 89, "on_the_dopant_percent": 1.6, "mostly_in_its_shell": "d", "on_the_replaced_atom_when_undoped_percent": 2.0}, "scattering_potential_for_electrons_eV_ang3": 110.0, "dopant's_own_levels": [{"shell": "d", "lies": "in the conduction band", "mean_eV": 2.23, "range_eV": [2.08, 2.39], "filled_percent": 0, "on_the_dopant_percent": 37}], "energies_looked_at_eV": [-1.2, 2.7]}, "TASK, a meta-GGA made for band gaps": {"k_mesh": "6×6×6, shifted off Γ", "spin": "It was run without spin.", "outcome": "It gives no free carriers.", "gap_change_eV": 0.158, "conduction_edge": {"shift_eV": 0.093, "weight_kept_percent": 93, "on_the_dopant_percent": 0.4}, "valence_edge": {"shift_eV": -0.065, "weight_kept_percent": 97, "on_the_dopant_percent": 2.0}, "gap_between_the_cell's_filled_and_empty_bands_at_the_k_points_run_eV": 0.812, "conduction_band_at_the_level_that_one_electron_for_each_dopant_would_reach": {"slope_over_the_undoped_band's": 0.96, "at_each_pair_of_k_points": [0.95, 0.95, 0.95, 0.98], "with_only_the_seven_nearest_put_down_to_the_array": 0.95, "with_the_array's_own_slowing": 0.93, "weight_kept_percent": 89, "on_the_dopant_percent": 1.4, "mostly_in_its_shell": "d", "on_the_replaced_atom_when_undoped_percent": 1.8}, "scattering_potential_for_electrons_eV_ang3": 120.0, "dopant's_own_levels": [{"shell": "d", "lies": "in the conduction band", "mean_eV": 2.78, "range_eV": [2.63, 2.97], "filled_percent": 0, "on_the_dopant_percent": 34}], "energies_looked_at_eV": [-1.1, 3.3]}, "LAK, a meta-GGA made for gaps and bonding": {"k_mesh": "6×6×6, shifted off Γ", "spin": "It was run without spin.", "outcome": "It gives no free carriers.", "gap_change_eV": 0.141, "conduction_edge": {"shift_eV": 0.078, "weight_kept_percent": 94, "on_the_dopant_percent": 0.4}, "valence_edge": {"shift_eV": -0.063, "weight_kept_percent": 97, "on_the_dopant_percent": 2.2}, "gap_between_the_cell's_filled_and_empty_bands_at_the_k_points_run_eV": 0.729, "conduction_band_at_the_level_that_one_electron_for_each_dopant_would_reach": {"slope_over_the_undoped_band's": 0.95, "at_each_pair_of_k_points": [0.94, 0.94, 0.93, 0.97], "with_only_the_seven_nearest_put_down_to_the_array": 0.94, "with_the_array's_own_slowing": 0.92, "weight_kept_percent": 88, "on_the_dopant_percent": 2.1, "mostly_in_its_shell": "d", "on_the_replaced_atom_when_undoped_percent": 1.9}, "scattering_potential_for_electrons_eV_ang3": 110.0, "dopant's_own_levels": [{"shell": "d", "lies": "in the conduction band", "mean_eV": 2.42, "range_eV": [2.27, 2.68], "filled_percent": 0, "on_the_dopant_percent": 37}], "energies_looked_at_eV": [-1.2, 3.0]}}, "run_times": ["PBEsol relaxation of a doped cell in VASP, 6 runs (64 atoms): 278 to 544 s each on 8 vCPUs (AMD EPYC, Intel Xeon).", "r²SCAN relaxation of a doped cell in VASP (64 atoms): 590 s on 16 vCPUs (AMD EPYC).", "r²SCAN relaxation of a doped cell in VASP (64 atoms): 2,389 s on 32 vCPUs (Intel Xeon).", "r²SCAN stress of the doped cell in VASP (64 atoms): 1,230 s on 32 vCPUs (AMD EPYC).", "r²SCAN stress of the undoped cell in VASP (64 atoms): 1,193 s on 32 vCPUs (AMD EPYC).", "r²SCAN bands of the doped cell in VASP (64 atoms): 1,117 s on 32 vCPUs (AMD EPYC).", "r²SCAN bands of the undoped cell in VASP (64 atoms): 890 s on 32 vCPUs (AMD EPYC).", "TASK bands of the doped cell in VASP (64 atoms): 900 s on 32 vCPUs (AMD EPYC).", "TASK bands of the undoped cell in VASP (64 atoms): 1,438 s on 32 vCPUs (AMD EPYC).", "LAK bands of the doped cell in VASP (64 atoms): 1,097 s on 32 vCPUs (AMD EPYC).", "LAK bands of the undoped cell in VASP (64 atoms): 1,113 s on 32 vCPUs (AMD EPYC).", "HSE06 bands of the doped cell in VASP (64 atoms): 5,932 s on 32 vCPUs (AMD EPYC).", "HSE06 bands of the undoped cell in VASP (64 atoms): 6,549 s on 32 vCPUs (AMD EPYC)."]}